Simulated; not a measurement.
{"formula": "Na6OsO6", "space_group": "R-3", "property": "Bader charges", "method": {"name": "r²SCAN, with Bader's analysis of the density", "program": "our DFT code", "known_error": "In our tests on over 100 crystals, our DFT code's and VASP's mean charges of an element differed by 0.01 e in the median, and by about 0.3 e at most, in perchlorates, where our DFT code's match a calculation with all the electrons."}, "notes": ["Sites are numbered by element in the order of the structure's list, and are given only where an element's atoms differ by 0.05 e or more.", "A range is over the atoms of one site, which the magnetic order or its distortion makes unlike.", "A Bader charge is not an oxidation state: in a salt it's usually smaller, and in an alloy it also counts how the atoms share the space.", "Our own script averages the atoms' charges, and gives any maximum of the density on a bond between two like atoms of a non-metal or metalloid to those atoms.", "The values leave out spin–orbit coupling.", "The remaining notes are on the crystal's structure and ground state.", "The magnetic orders were compared without spin–orbit coupling, which is strong on Os, and can change which is lowest.", "r²SCAN can choose the wrong magnetic order, or give one to a crystal that really has none."], "caution": "The crystal's structure or ground state is in some doubt; see the notes after the results.", "structure": {"cell": {"a": 8.82, "c": 7.362}, "sites": [["Na", "18f", 0.0471, 0.2609, 0.6695], ["Os", "3a", 0, 0, 0], ["O", "18f", 0.0447, 0.1978, 0.1549]], "relaxed_in": "r²SCAN", "starting_structure": "a calculated one, made by putting other elements into a structure from the Materials Project or the Crystallography Open Database and relaxing it with the learned potential PET-OMat"}, "values": {"mean_charges_e": {"Na": 0.86, "Os": 2.5, "O": -1.27}, "charges_of_unlike_sites_e": {"O": {"from": -1.31, "to": -1.26}}, "mean_basin_volumes_Å3": {"Na": 8.8, "Os": 10.4, "O": 16.8}}, "ground_state": {"method": "r²SCAN", "program": "our DFT code", "energy_above_hull_meV_per_atom": 0, "magnetic_order": "antiferromagnetic"}, "notes_on_the_results": {"notes": ["The remaining notes are on the crystal's structure and ground state.", "In its magnetic order, a distortion strains the crystal by up to 0.4% and shifts atoms by up to 0.03 Å, which is averaged out in the structure that is given.", "Without a U, the gap in r²SCAN of a compound with moments on an open d shell can be several times too narrow."]}, "run_times": {"this_property": ["Our DFT code, r²SCAN single point with Bader charges (26 atoms, 140 k-points, spin-polarised): 65 s on 16 vCPUs (AMD EPYC)."]}}